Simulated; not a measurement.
{"formula": "CsRb3Na8", "space_group": "P3m1", "property": "plasma frequency and Fermi velocity", "method": {"name": "r²SCAN", "program": "The DFT code and BoltzTraP2 26.3.1", "known_error": "In our tests on 28 metals, its plasma frequencies missed the measured ones by 13% in the median and were mostly too high, most of all in the magnets Fe and FeSn, at 1.7 and 2.6 times the measured."}, "notes": ["BoltzTraP2 interpolated the bands from 806 irreducible k-points. The sums over the Fermi surface are at 300 K, without spin–orbit coupling. The plasma frequency is Drude's, unscreened. All electrons are taken to have one mean free path λ, which isn't calculated. Correlations that make electrons heavier are left out."], "structure": {"cell": {"a": 7.705, "c": 12.777}, "sites": [["Cs", "1a", 0, 0, 0], ["Rb", "1a", 0, 0, 0.379], ["Rb", "1b", "1/3", "2/3", 0.4994], ["Rb", "1b", "1/3", "2/3", 0.8725], ["Na", "1c", "2/3", "1/3", 0.4359], ["Na", "1c", "2/3", "1/3", 0.9365], ["Na", "3d", 0.5008, 0.4992, 0.1906], ["Na", "3d", 0.8314, 0.1686, 0.685]], "relaxed_in": "r²SCAN", "starting_structure": "a calculated one from the Alexandria database"}, "values": {"plasma_frequency_eV": 3.11, "rms_fermi_velocity_1e5_m_per_s": 5.89, "resistivity_times_mean_free_path_1e-16_ohm_m2": 31.0, "lowest_plasma_frequency_eV": 2.85, "highest_plasma_frequency_eV": 3.23, "resistivity_times_mean_free_path_along_best_axis_1e-16_ohm_m2": 28.8, "resistivity_times_mean_free_path_along_worst_axis_1e-16_ohm_m2": 36.5}, "ground_state": {"method": "r²SCAN", "program": "dft", "energy_above_hull_meV_per_atom": 5, "magnetic_order": "none"}, "notes_on_the_results": {"notes": ["The plasma frequency is 3.23 eV in the ab plane and 2.85 along c, with a root mean square of 3.11. On their own k-mesh, these sums have 0.58 states per eV and atom at the Fermi level.", "The resistivity times λ is 28.8 × 10⁻¹⁶ Ω m² in the ab plane and 36.5 along c, with a harmonic mean of 31.0."]}, "run_times": {"this_property": ["r²SCAN single point with band energies, 9 runs (12 atoms, 75 k-points): from 13 s (bands at 24 k-points) to 2.3 min (bands at 806 k-points) on 16 vCPUs (Intel Xeon), summing to 8.0 min.", "BoltzTraP2, band interpolation and Boltzmann transport, 5 runs (12 atoms): from 3 s (8 bands, 24 irreducible k-points) to 6 s (8 bands, 806 irreducible k-points) on 4 vCPUs (Intel Xeon), summing to 21 s.", "Together these used 2.1 vCPU-hours."]}}